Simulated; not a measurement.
{"formula": "Al2O3", "space_group": "R-3c", "property": "a dopant's or impurity's charge states, levels and formation energy", "of": {"defect": "Ni on Al's site"}, "series": ["Guests on Al's site in Al2O3 (R-3c)", "Ni on Al's site in different crystals"], "results": {"r²SCAN": {"method": {"name": "r²SCAN supercell at one k-point, searched from several starting structures in PBEsol, corrected for its size, and set against HSE06's band edges", "program": "VASP 6.6.1 for the supercells and the alignment of the band edges, and our DFT code for the host's permittivities, gap in HSE06 and competing phases, with our own scripts for the search, the relaxations and the size correction", "known_error": "As it's run here, against 45 measured levels of 3d metals on a site (19 in Si or Ge), this method was 0.21 eV off on average, or 17% of the gap (101% at worst), and mostly too high, where guessing mid-gap is 24% off. Any that it didn't find in the gap (8) count as at its edge. That missed our pass mark, since it often mistook the change from one guest to another. As it's run here, 30 levels of 3d metals were 0.19 eV from measured ones on average, or 22% of their mean depth, and mostly too high. Any that it didn't find in the gap (1) count as at its edge. The tests of the method as it's run here weren't blind: the calculation, and our rules for which values count, were refined after results on those cases had been seen, though nothing was fitted to them. With earlier builds and no larger supercell, a blind test passed our mark on 28 levels of Ti to Cu, nearly all in tetrahedral semiconductors, whose depths were 0.18 eV from measured ones on average (21% of the mean depth), though both in gaps of over 3.5 eV were 0.8 eV too high. Formation energies were checked only for 8 interstitial 3d metals in Si, and were 0.43 eV (16%) from measured ones on average, and mostly too low.", "formation_energies": "They are VASP's, and aren't shifted to our DFT code's, since no repeat in that code gave one. Only one of the host's elements is set by our DFT code's formation energy of the host. VASP's PAW files here are lighter, and on 247 binary compounds such files' formation energies differed from our DFT code's by 2% on average, but by up to 0.6 eV an ion in oxides."}, "values": {"stable_charges": null, "transition_levels": null, "formation_energy_with_fermi_level_at_valence_band_top_eV": null, "formation_energy_with_fermi_level_in_mid_gap_eV": null}}, "HSE06": {"method": {"name": "HSE06 supercell at one k-point, with the atoms relaxed from where r²SCAN left them after a search in PBEsol, and also from where the other hybrid did, and corrected for its size", "program": "Our DFT code, after the semilocal runs in VASP 6.6.1, with our own scripts for the search, the relaxations and the size correction", "known_error": "As it's run here, against 45 measured levels of 3d metals on a site (19 in Si or Ge), this method was 0.18 eV off on average, or 16% of the gap (101% at worst), where guessing mid-gap is 24% off. Any that it didn't find in the gap (7) count as at its edge. That missed our pass mark, since it often mistook the change from one guest to another. As it's run here, 30 levels of 3d metals were 0.18 eV from measured ones on average, or 21% of their mean depth. Any that it didn't find in the gap (5) count as at its edge. The tests of the method as it's run here weren't blind: the calculation, and our rules for which values count, were refined after results on those cases had been seen, though nothing was fitted to them."}, "values": {"stable_charges": null, "transition_levels": null}}, "DD-RSH-CAM": {"method": {"name": "DD-RSH-CAM supercell at one k-point, with the atoms relaxed from where r²SCAN left them after a search in PBEsol, and also from where the other hybrid did, and corrected for its size", "program": "Our DFT code, after the semilocal runs in VASP 6.6.1, with our own scripts for the search, the relaxations and the size correction", "known_error": "As it's run here, against 42 measured levels of 3d metals on a site (19 in Si or Ge), this method was 0.23 eV off on average, or 19% of the gap (89% at worst), where guessing mid-gap is 24% off. Any that it didn't find in the gap (7) count as at its edge. That missed our pass mark, since it often mistook the change from one guest to another. It gave no value for 3 more. As it's run here, 27 levels of 3d metals were 0.44 eV from measured ones on average, or 51% of their mean depth. We count that as a miss. Any that it didn't find in the gap (7) count as at its edge. It gave no value for 3 more, which may be the harder ones. The tests of the method as it's run here weren't blind: the calculation, and our rules for which values count, were refined after results on those cases had been seen, though nothing was fitted to them."}, "values": {"stable_charges": null, "transition_levels": null}}}, "agreement": "No functional gave this defect settled charges or levels, so there are none to compare. At a charge of 0 their spins differ, with a net moment of 1 μB in r²SCAN, 1 μB in HSE06 and 3 μB in DD-RSH-CAM.", "explaining_quantities": {"about": "These are for the first supercell, and the charges that came out stable, except those whose energy is only an estimate. Each functional relaxes from the last one's structure, and stops once it's predicted to gain under 8 meV more (16 in r²SCAN, after its first step), so distances may be a few hundredths of an Å off its own minimum, or still the last one's. One k-point can split bonds that should be equal, by as much as 6% for a soft centre in a narrow gap, and so a splitting of that size doesn't show a real distortion. A guest's move off its site may be false too. Orbitals are Kohn–Sham ones at the supercell's one k-point, which misses the band edges, and count from that functional's own valence-band top with no correction for the cell's charge, so they aren't transition levels. The nearest atoms needn't all be bonded.", "host_band_edges_on_r²SCAN's_structure_with_the_mean_potentials_aligned": {"r²SCAN": {"valence_band_top_eV": 0.0, "conduction_band_bottom_eV": 7.15}, "HSE06": {"valence_band_top_eV": -0.88, "conduction_band_bottom_eV": 7.23}}, "r²SCAN": {"moments_and_shares": "within VASP's atomic spheres", "nearest_atoms_of_the_replaced_atom_Å": {"O": [1.86, 1.86, 1.86, 1.97, 1.97, 1.97]}, "by_charge": {"+1": {"is_settled": false, "no_atom_moved_in_this_functional": true, "nearest_atoms_Å": {"O": [1.88, 1.88, 1.88, 1.9, 1.9, 1.9]}, "guest_off_its_site_Å": 0.1, "largest_move_of_a_host_atom_Å": 0.07, "the_cell's_moment_μB": 0, "highest_filled_orbital": {"eV": -0.15, "percent_on_the_guest": 1}, "lowest_empty_orbital": {"eV": 1.66, "percent_on_the_guest": 56}}, "0": {"is_settled": false, "no_atom_moved_in_this_functional": true, "nearest_atoms_Å": {"O": [1.89, 1.9, 1.92, 1.94, 1.98, 2.04]}, "guest_off_its_site_Å": 0.06, "largest_move_of_a_host_atom_Å": 0.11, "the_cell's_moment_μB": 1, "moment_on_the_guest_μB": 0.85, "highest_filled_orbital": {"eV": 1.33, "percent_on_the_guest": 49}, "lowest_empty_orbital": {"eV": 1.87, "percent_on_the_guest": 56}}, "-1": {"is_settled": false, "nearest_atoms_Å": {"O": [1.97, 1.97, 1.97, 2.07, 2.08, 2.08]}, "guest_off_its_site_Å": 0.03, "largest_move_of_a_host_atom_Å": 0.13, "the_cell's_moment_μB": 2, "moment_on_the_guest_μB": 1.64, "highest_filled_orbital": {"eV": 1.76, "percent_on_the_guest": 54}, "lowest_empty_orbital": {"eV": 5.35, "percent_on_the_guest": 86}}, "-2": {"is_settled": false, "nearest_atoms_Å": {"O": [1.95, 1.96, 1.98, 2.25, 2.37, 2.37]}, "guest_off_its_site_Å": 0.3, "largest_move_of_a_host_atom_Å": 0.26, "the_cell's_moment_μB": 1, "moment_on_the_guest_μB": 0.93, "highest_filled_orbital": {"eV": 6.27, "percent_on_the_guest": 92}, "lowest_empty_orbital": {"eV": 7.35, "percent_on_the_guest": 92}}}}, "HSE06": {"moments_and_shares": "Hirshfeld's and Voronoi's, in our DFT code", "nearest_atoms_of_the_replaced_atom_Å": {"O": [1.86, 1.86, 1.86, 1.97, 1.97, 1.97]}, "by_charge": {"+1": {"is_settled": false, "nearest_atoms_Å": {"O": [1.87, 1.87, 1.87, 1.88, 1.88, 1.88]}, "guest_off_its_site_Å": 0.11, "largest_move_of_a_host_atom_Å": 0.07, "the_cell's_moment_μB": 0, "highest_filled_orbital": {"eV": -0.15, "percent_on_the_guest": 0}, "lowest_empty_orbital": {"eV": 3.13, "percent_on_the_guest": 52}}, "0": {"is_settled": false, "nearest_atoms_Å": {"O": [1.88, 1.89, 1.91, 1.93, 1.98, 2.03]}, "guest_off_its_site_Å": 0.05, "largest_move_of_a_host_atom_Å": 0.11, "the_cell's_moment_μB": 1, "moment_on_the_guest_μB": 0.86, "highest_filled_orbital": {"eV": 0.8, "percent_on_the_guest": 26}, "lowest_empty_orbital": {"eV": 3.33, "percent_on_the_guest": 54}}, "-1": {"is_settled": false, "no_atom_moved_in_this_functional": true, "nearest_atoms_Å": {"O": [1.97, 1.97, 1.97, 2.07, 2.08, 2.08]}, "guest_off_its_site_Å": 0.03, "largest_move_of_a_host_atom_Å": 0.13, "the_cell's_moment_μB": 2, "moment_on_the_guest_μB": 1.69, "highest_filled_orbital": {"eV": 1.22, "percent_on_the_guest": 32}, "lowest_empty_orbital": {"eV": 7.41, "percent_on_the_guest": 81}}, "-2": {"is_settled": false, "no_atom_moved_in_this_functional": true, "nearest_atoms_Å": {"O": [1.95, 1.96, 1.98, 2.25, 2.37, 2.37]}, "guest_off_its_site_Å": 0.3, "largest_move_of_a_host_atom_Å": 0.26, "the_cell's_moment_μB": 1, "moment_on_the_guest_μB": 0.93, "highest_filled_orbital": {"eV": 5.49, "percent_on_the_guest": 84}, "lowest_empty_orbital": {"eV": 9.2, "percent_on_the_guest": 2}}}}, "DD-RSH-CAM": {"moments_and_shares": "Hirshfeld's and Voronoi's, in our DFT code", "nearest_atoms_of_the_replaced_atom_Å": {"O": [1.86, 1.86, 1.86, 1.97, 1.97, 1.97]}, "by_charge": {"+1": {"is_settled": false, "nearest_atoms_Å": {"O": [1.9, 1.9, 1.9, 1.91, 1.91, 1.91]}, "guest_off_its_site_Å": 0.1, "largest_move_of_a_host_atom_Å": 0.08, "the_cell's_moment_μB": 0, "moment_on_the_guest_μB": -1.09, "highest_filled_orbital": {"eV": -0.05, "percent_on_the_guest": 1}, "lowest_empty_orbital": {"eV": 3.68, "percent_on_the_guest": 27}}, "0": {"is_settled": false, "nearest_atoms_Å": {"O": [1.9, 1.9, 1.9, 2.01, 2.01, 2.01]}, "guest_off_its_site_Å": 0.02, "largest_move_of_a_host_atom_Å": 0.06, "the_cell's_moment_μB": 3, "moment_on_the_guest_μB": 2.44, "highest_filled_orbital": {"eV": -0.08, "percent_on_the_guest": 0}, "lowest_empty_orbital": {"eV": 6.53, "percent_on_the_guest": 85}}, "-1": {"is_settled": false, "nearest_atoms_Å": {"O": [1.98, 1.98, 1.98, 2.08, 2.08, 2.08]}, "guest_off_its_site_Å": 0.03, "largest_move_of_a_host_atom_Å": 0.14, "the_cell's_moment_μB": 2, "moment_on_the_guest_μB": 1.8, "highest_filled_orbital": {"eV": 0.58, "percent_on_the_guest": 13}, "lowest_empty_orbital": {"eV": 11.09, "percent_on_the_guest": 1}}, "-2": {"is_settled": false, "nearest_atoms_Å": {"O": [1.98, 1.98, 2.0, 2.25, 2.36, 2.36]}, "guest_off_its_site_Å": 0.29, "largest_move_of_a_host_atom_Å": 0.26, "the_cell's_moment_μB": 1, "moment_on_the_guest_μB": 0.96, "highest_filled_orbital": {"eV": 5.04, "percent_on_the_guest": 82}, "lowest_empty_orbital": {"eV": 11.16, "percent_on_the_guest": 1}}}}}, "structure": {"host": {"relaxed_in": "r²SCAN", "relaxed_by": "our DFT code", "cell": {"a": 4.759, "c": 12.996}, "sites": [["Al", "12c", 0, 0, 0.1481], ["O", "18e", 0.3064, 0, 0.25]], "starting_structure": "a measured one from the Crystallography Open Database"}, "defect_in_r²SCAN": {"supercell_vectors_Å": [[-4.759, -8.244, 0.0], [-9.519, 0.0, 0.0], [-4.759, -2.748, -8.664]], "the_16_nearest_atoms_from_the_guest_by_charge_Å": {"+1, not settled": [["O", -1.64, 0.1, -0.91], ["O", 0.74, -1.48, -0.91], ["O", 0.91, 1.38, -0.91], ["O", -0.71, -1.26, 1.23], ["O", 1.45, 0.02, 1.23], ["O", -0.74, 1.25, 1.23], ["Al", 0.0, 0.0, 2.61], ["Al", 0.01, -2.77, 0.37], ["Al", -2.4, 1.38, 0.37], ["Al", 2.39, 1.39, 0.37], ["O", -1.45, -2.75, -0.94], ["O", 3.1, 0.12, -0.94], ["O", -1.66, 2.63, -0.94], ["Al", -2.38, -1.39, -1.79], ["Al", 2.39, -1.36, -1.79], ["Al", -0.02, 2.75, -1.79]], "0, not settled": [["O", 0.74, -1.49, -0.89], ["O", 0.94, 1.39, -0.89], ["O", -0.73, 1.26, 1.26], ["O", -0.71, -1.27, 1.28], ["O", -1.75, 0.13, -0.92], ["O", 1.52, 0.02, 1.36], ["Al", 0.03, -0.01, 2.6], ["Al", 2.37, 1.36, 0.44], ["Al", -2.38, 1.36, 0.39], ["Al", 0.01, -2.74, 0.42], ["O", -1.46, -2.74, -0.9], ["O", 3.11, 0.11, -0.89], ["O", -1.66, 2.64, -0.9], ["Al", -0.01, 2.74, -1.74], ["Al", 2.39, -1.37, -1.74], ["Al", -2.39, -1.37, -1.74]], "-1, not settled": [["O", 0.77, -1.6, -0.85], ["O", 1.0, 1.47, -0.85], ["O", -1.77, 0.13, -0.85], ["O", 1.51, 0.02, 1.42], ["O", -0.74, -1.32, 1.42], ["O", -0.77, 1.3, 1.42], ["Al", 0.0, 0.0, 2.62], ["Al", 0.0, -2.72, 0.5], ["Al", 2.35, 1.37, 0.5], ["Al", -2.36, 1.36, 0.5], ["Al", 2.38, -1.38, -1.65], ["Al", 0.0, 2.75, -1.65], ["Al", -2.39, -1.37, -1.65], ["O", -1.46, -2.74, -0.82], ["O", 3.11, 0.11, -0.82], ["O", -1.65, 2.64, -0.82]], "-2, not settled": [["O", 0.81, -1.68, -0.59], ["O", 1.09, 1.53, -0.58], ["O", -1.89, 0.08, -0.58], ["O", -0.76, 1.28, 1.69], ["O", 1.59, -0.02, 1.77], ["O", -0.75, -1.41, 1.76], ["Al", -2.32, 1.3, 0.77], ["Al", 2.33, 1.29, 0.79], ["Al", 0.02, -0.05, 2.79], ["Al", 0.01, -2.7, 0.78], ["Al", 0.02, 2.71, -1.38], ["Al", 2.39, -1.41, -1.38], ["Al", -2.39, -1.42, -1.38], ["O", -1.64, 2.6, -0.54], ["O", -0.72, 1.45, -2.7], ["O", 3.13, 0.07, -0.54]]}}}, "notes": {"on all the methods": ["Charges from +1 to −3 were calculated, in a supercell of 80 atoms whose images lie 9.5 Å apart. There, at one mean-value k-point, away from Γ, VASP relaxed 33 defect structures with PBEsol, and then, with r²SCAN, the best at each charge that the defect held. A relaxation stops, often at its first step in the second functional, once it is predicted to gain under 4 meV more in the first or 8 meV in the second (16 after its first step), and that gain is counted. One that runs out of steps may have up to 50 meV left. The size correction (after Kumagai and Oba) uses a static permittivity of 9.4 to 11.4 by axis.", "Only the nearest neighbours are listed, so longer bonds may be left out.", "Every value leaves out spin–orbit coupling, which in r²SCAN hardly changes the host's gap.", "The host was relaxed with its symmetry kept. On a coarser k-mesh that both codes took, VASP's gap with the supercell's PAW files differs from our DFT code's in HSE06 by −0.025 eV (−0.3%), and in DD-RSH-CAM by −0.117 eV (−1.2%). The conduction-band bottom is set by our DFT code's gap, so depths below it from VASP's cells would change by as much against VASP's own.", "DD-RSH-CAM's share of exact exchange comes from the electronic permittivity in r²SCAN, and wasn't made self-consistent. Fitted to the screening in the random-phase approximation on r²SCAN's bands, its inverse range is 1.56 Å⁻¹.", "The search can miss a lower structure. In the quickest 59 settled defects of a random sample, twelve further random starting structures at each charge that they held lowered the least energy at some Fermi level by over 0.1 eV in 8, in r²SCAN's first supercell, and by up to 1.3 eV (26% of that gap). This record's search had no such random structures.", "To scale any error here, 0.1 eV is 1.2% of this crystal's gap in HSE06. The tests and other runs of ours that the methods' notes cite mostly used earlier builds of the programs."], "on r²SCAN": ["The band edges are HSE06's, by our DFT code, 8.1 eV apart, with the top placed by VASP. Aligned by the mean electrostatic potential, HSE06's valence-band top lies 0.88 eV below r²SCAN's, and its conduction-band bottom 0.07 eV above r²SCAN's, whose gap is 7.15 eV with the supercell's settings. Unless it is said below, a deep level stays put while those edges move, so its depth changes by that edge's shift.", "The defect's levels aren't settled, since at a charge of −2 a run didn't finish or didn't settle.", "The study goes on without counting those runs of the defect, so none of the numbers below is settled. As the Fermi level rises through the gap, the defect's charge goes from +1 to 0, then −1, then −2. (+1/0) lies 2.09 eV above the valence-band top and 6.02 eV below the conduction-band bottom. (0/−1) lies 2.79 eV above the valence-band top and 5.32 eV below the conduction-band bottom. (−1/−2) lies 7.38 eV above the valence-band top and 0.73 eV below the conduction-band bottom.", "At a charge of −1, with two unpaired electrons and 83% of the atoms' spin on one Ni, it has 6 O at 1.97 to 2.08 Å, where Al had 6 O at 1.86 to 1.97 Å. At a charge of −2, with one unpaired electron and 93% of the atoms' spin on one Ni, it has 6 O at 1.95 to 2.37 Å, where Al had 6 O at 1.86 to 1.97 Å, and lies 0.3 Å off the site. At a charge of 0, with one unpaired electron and 77% of the atoms' spin on one Ni, it has 6 O at 1.89 to 2.04 Å, where Al had 6 O at 1.86 to 1.97 Å. At a charge of +1, it has 6 O at 1.89 Å, where Al had 6 O at 1.86 to 1.97 Å.", "Formation energy, not settled: −0.25 eV with the Fermi level in mid-gap (−1.08 eV at the valence-band top and −5.04 eV at the conduction-band bottom), under the conditions of growth that favour the defect most, with chemical potentials, counted from the elements at 0 K, of −1.40 eV for Ni and −6.62 eV for Al, in equilibrium with O₂ gas at 1000 K and 1 bar and solid NiAl₂O₄ from OQMD. Where the energy is below zero, the defect would form until it had moved the Fermi level.", "At a charge of 0 the defect can capture an electron from the conduction-band bottom, which frees 5.32 eV. Its luminescence isn't settled, since its levels aren't, so these numbers are only for information. The atoms then move, by 1.3 amu^½ Å in mass-weighted distance, and give 1.21 eV to phonons, so the emission peaks at 4.11 eV. Of that relaxation, 0.47 eV is the correction for the cell's size, mostly for the ions' polarisation beyond it. The motion and its forces are only those within the cell. By the forces that set off that motion, the phonons' mean energy is 87 meV, and so the Huang–Rhys factor is 14. That makes the band 0.77 eV wide at half its height in the cold, and 0.79 eV at 300 K. The two states' parabolas cross 3.5 eV up, which is the classical barrier to capture without light. Any error in HSE06's gap passes into these energies.", "At a charge of +1 and −2 at least one starting structure didn't settle, or moved atoms too far out for this cell, and is left out. Where Ni has a partly filled d or f shell, its levels are less sure, since r²SCAN misplaces such a shell.", "The chemical potentials rest on energies at 0 K in r²SCAN, by our DFT code, of the elements, the host and any competing phases, each relaxed within its symmetry and searched for lower magnetic states in small cells. Those phases were picked from lists of known and predicted crystals by earlier calculations and learned potentials' estimates, so one may have been missed. Unmeasured cells that seem to be only the host with a little of the guest weren't counted."], "on HSE06": ["The defect's levels aren't settled, since at a charge of −2 a run didn't finish or didn't settle. The study goes on without counting those runs of the defect, so none of the numbers below is settled.", "Our DFT code then relaxed the perfect cell and seven of the defect's structures in HSE06, on the same lattice. The perfect cell's atoms hardly moved. The valence-band top and the gap of 8.12 eV are HSE06's by our DFT code for the crystal's own cell, whose atoms were relaxed likewise, but on a k-mesh and with its symmetry kept. That widened the gap by 0.01 eV.", "At each structure's end our DFT code searched for a lower electronic state, with the net spin free. The atoms were held in that search, so it can miss a state that is lower only once they have moved. For the states that count it found none more than 0.03 eV lower.", "At a charge of +1 the defect was also relaxed from the structure and spin that it has in DD-RSH-CAM, which gave no clearly lower state that it holds tightly. At a charge of 0 the defect was also relaxed from the structure and spin that it has in DD-RSH-CAM, which gave no clearly lower state that it holds tightly.", "As the Fermi level rises through the gap, the defect's charge goes from +1 to 0, then −1, then −2. (+1/0) lies 1.48 eV above the valence-band top and 6.64 eV below the conduction-band bottom. (0/−1) lies 2.22 eV above the valence-band top and 5.90 eV below the conduction-band bottom. (−1/−2) lies 7.18 eV above the valence-band top and 0.94 eV below the conduction-band bottom.", "Counting from the valence-band top, the study from r²SCAN's energies, in HSE06's gap of 8.11 eV on r²SCAN's structure, has (+1/0) at 2.09 eV; (0/−1) at 2.79 eV; (−1/−2) at 7.38 eV.", "At a charge of −1, with two unpaired electrons and 84% of the atoms' spin on one Ni, it has 6 O at 1.97 to 2.08 Å, where Al had 6 O at 1.86 to 1.97 Å. At a charge of 0, with one unpaired electron and 79% of the atoms' spin on one Ni, it has 6 O at 1.88 to 2.03 Å, where Al had 6 O at 1.86 to 1.97 Å. At a charge of −2, with one unpaired electron and 92% of the atoms' spin on one Ni, it has 6 O at 1.95 to 2.37 Å, where Al had 6 O at 1.86 to 1.97 Å, and lies 0.3 Å off the site. At a charge of +1, it has 6 O at 1.87 Å, where Al had 6 O at 1.86 to 1.97 Å.", "The defect's own relaxation in HSE06 gained 0.03 eV at +1, 0.01 eV at 0, 0.00 eV at −1, 0.00 eV at −2 and 0.02 eV at −3.", "At a charge of 0 the defect can capture an electron from the conduction-band bottom, which frees 5.90 eV. Its luminescence isn't settled, since its levels aren't, so these numbers are only for information. The atoms then move, by 1.3 amu^½ Å in mass-weighted distance, and give 1.38 eV to phonons, so the emission peaks at 4.52 eV. Of that relaxation, 0.48 eV is the correction for the cell's size, mostly for the ions' polarisation beyond it. The motion and its forces are only those within the cell. By the forces that set off that motion, the phonons' mean energy is 89 meV, and so the Huang–Rhys factor is 15. That makes the band 0.83 eV wide at half its height in the cold, and 0.85 eV at 300 K. The two states' parabolas cross 3.7 eV up, which is the classical barrier to capture without light. Any error in HSE06's gap passes into these energies.", "At a charge of +1 and −2 at least one starting structure didn't settle, or moved atoms too far out for this cell, and is left out. Where Ni has a partly filled d or f shell, its levels are less sure, since its starting structures and spins come from semilocal functionals, and a hybrid too can misplace such a shell."], "on DD-RSH-CAM": ["The defect's levels aren't settled, since at a charge of −2 a run didn't finish or didn't settle. The study goes on without counting those runs of the defect, so none of the numbers below is settled.", "Our DFT code then relaxed the perfect cell and seven of the defect's structures in DD-RSH-CAM, on the same lattice. The perfect cell's atoms hardly moved. The valence-band top and the gap of 9.99 eV are DD-RSH-CAM's by our DFT code for the crystal's own cell, whose atoms were relaxed likewise, but on a k-mesh and with its symmetry kept. That widened the gap by 0.01 eV. DD-RSH-CAM's share of exact exchange falls from 100% at short range to 32% at long range, which is the inverse of the crystal's electronic permittivity, and is half way between at 0.3 Å.", "At each structure's end our DFT code searched for a lower electronic state, with the net spin free. The atoms were held in that search, so it can miss a state that is lower only once they have moved. At a charge of +1 the state that counts is that search's, with opposed moments and no net spin, and lies 0.12 eV below the state with no net spin from which the search began, which is part of its gain on relaxing. At a charge of 0 the state that counts is that search's, with three unpaired electrons, and lies 0.63 eV below the state with one unpaired electron from which the search began, which is part of its gain on relaxing. At a charge of −3 the state that counts is that search's, with opposed moments and no net spin, and lies 0.34 eV below the state with no net spin from which the search began, which is part of its gain on relaxing.", "At a charge of +1 the defect was also relaxed from the structure and spin that it has in HSE06, which gave no clearly lower state that it holds tightly. At a charge of 0 the defect was also relaxed from the structure and spin that it has in HSE06, which gave no clearly lower state that it holds tightly.", "As the Fermi level rises through the gap, the defect's charge goes from +1 to 0, then −1, then −2. (+1/0) lies 0.90 eV above the valence-band top and 9.09 eV below the conduction-band bottom. (0/−1) lies 3.01 eV above the valence-band top and 6.98 eV below the conduction-band bottom. (−1/−2) lies 9.49 eV above the valence-band top and 0.50 eV below the conduction-band bottom.", "Counting from the valence-band top, the study from r²SCAN's energies, in HSE06's gap of 8.1 eV, has (+1/0) at 2.09 eV; (0/−1) at 2.79 eV; (−1/−2) at 7.38 eV. That puts (+1/0) 6.02 eV, (0/−1) 5.32 eV and (−1/−2) 0.73 eV below HSE06's conduction-band bottom.", "At a charge of −1, with two unpaired electrons and 90% of the atoms' spin on one Ni, it has 6 O at 1.98 to 2.08 Å, where Al had 6 O at 1.86 to 1.97 Å. At a charge of 0, with three unpaired electrons and 81% of the atoms' spin on one Ni, it has 6 O at 1.90 to 2.01 Å, where Al had 6 O at 1.86 to 1.97 Å. At a charge of −2, with one unpaired electron and 95% of the atoms' spin on one Ni, it has 6 O at 1.98 to 2.36 Å, where Al had 6 O at 1.86 to 1.97 Å, and lies 0.3 Å off the site. At a charge of +1, it has 6 O at 1.90 Å, where Al had 6 O at 1.86 to 1.97 Å.", "The defect's own relaxation in DD-RSH-CAM gained 0.23 eV at +1, 0.65 eV at 0, 0.01 eV at −1, 0.02 eV at −2 and 0.46 eV at −3.", "At a charge of 0 the defect can capture an electron from the conduction-band bottom, which frees 6.98 eV. Its luminescence isn't settled, since its levels aren't, so these numbers are only for information. The atoms then move, by 0.9 amu^½ Å in mass-weighted distance, and give 1.17 eV to phonons, so the emission peaks at 5.81 eV. Of that relaxation, 0.50 eV is the correction for the cell's size, mostly for the ions' polarisation beyond it. The motion and its forces are only those within the cell. By the forces that set off that motion, the phonons' mean energy is 95 meV, and so the Huang–Rhys factor is 12. That makes the band 0.78 eV wide at half its height in the cold, and 0.80 eV at 300 K. The two states' parabolas cross 7.2 eV up, which is the classical barrier to capture without light. Any error in DD-RSH-CAM's gap passes into these energies.", "At a charge of +1 and −2 at least one starting structure didn't settle, or moved atoms too far out for this cell, and is left out. Where Ni has a partly filled d or f shell, its levels are less sure, since its starting structures and spins come from semilocal functionals, and a hybrid too can misplace such a shell."]}, "run_times": ["HSE06 single point, with a search for lower states, in our DFT code (80 atoms): 145 s on 8 vCPUs (AMD EPYC).", "HSE06 relaxation, with a search for lower states, in our DFT code (80 atoms): 60 s on 8 vCPUs (AMD EPYC).", "HSE06 band edges of the host in our DFT code (10 atoms): 10 s on 16 vCPUs (AMD EPYC).", "HSE06 relaxation of the host's own cell in our DFT code (10 atoms): 27 s on 8 vCPUs (Intel Xeon).", "HSE06 band edges of the host in our DFT code (10 atoms): 23 s on 8 vCPUs (AMD EPYC).", "HSE06 relaxation, with a search for lower states, in our DFT code, 5 runs (80 atoms): 15 to 46 s each on one H200.", "HSE06 relaxation, with a search for lower states, in our DFT code, 2 runs (80 atoms): 19 to 31 s each on one H100.", "DD-RSH-CAM single point, with a search for lower states, in our DFT code (80 atoms): 190 s on 8 vCPUs (AMD EPYC).", "DD-RSH-CAM relaxation, with a search for lower states, in our DFT code (80 atoms): 142 s on 8 vCPUs (AMD EPYC).", "DD-RSH-CAM band edges of the host in our DFT code (10 atoms): 16 s on 16 vCPUs (AMD EPYC).", "DD-RSH-CAM relaxation of the host's own cell in our DFT code (10 atoms): 128 s on 8 vCPUs (Intel Xeon).", "DD-RSH-CAM band edges of the host in our DFT code (10 atoms): 110 s on 8 vCPUs (Intel Xeon).", "DD-RSH-CAM relaxation, with a search for lower states, in our DFT code, 7 runs (80 atoms): 40 to 138 s each on one H200.", "HSE06 single point, with a search for lower states, in our DFT code (80 atoms): 13 s on one H200.", "DD-RSH-CAM single point, with a search for lower states, in our DFT code (80 atoms): 35 s on one H200."]}